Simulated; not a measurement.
{"formula": "K3B6O10Br", "space_group": "R3m", "property": "point defect", "of": {"defect": "Eu on K's site"}, "method": {"name": "r²SCAN supercell at one k-point, searched from several starting structures in PBEsol, corrected for its size, and set against HSE06's band edges", "program": "VASP 6.6.1, with our DFT code for the band edges and the permittivity, and pydefect 0.10.1 for the correction", "known_error": "Levels of a 4f shell weren't checked against measurement, but in r²SCAN Eu's lay 1.1 and 2.9 eV nearer the valence band, in two crystals, than an empirical model of spectra puts them; formation energies were 0.5 eV off for Schottky and Frenkel pairs, nearly all in halides, and a like calculation of neutral oxygen vacancies was 0.8 eV off."}, "notes": ["Charges from +2 to −4 were calculated, in a supercell of 80 atoms whose images lie 10.1 Å apart. There, at one mean-value k-point, away from Γ, VASP relaxed 27 defect structures with PBEsol, and then, with r²SCAN, the best at each charge that the defect held. A relaxation stops, often at its first step in the second functional, once it is predicted to gain under 4 meV more in the first or 8 meV in the second, and that gain is counted. One that runs out of steps may have up to 50 meV left. The size correction (after Kumagai and Oba) uses a static permittivity of 4.9 to 5.1 by axis.", "Each charge's spin was set by Hund's rule. Only the nearest neighbours are listed, so longer bonds may be left out.", "The remaining notes are on the crystal's structure and ground state.", "The gap in r²SCAN is typically 20 to 30% too narrow, by our tests."], "caution": "Some of these results are doubtful; see the notes after them.", "values": {"stable_charges": null, "transition_levels": null, "formation_energy_with_fermi_level_at_valence_band_top_eV": null, "formation_energy_with_fermi_level_in_mid_gap_eV": null}, "structure": {"cell": {"a": 10.114, "c": 8.859}, "sites": [["K", "9b", 0.1527, 0.8473, 0], ["B", "9b", 0.1501, 0.8499, 0.5538], ["B", "9b", 0.2461, 0.7539, 0.3359], ["O", "3a", 0, 0, 0.6624], ["O", "9b", 0.2222, 0.7778, 0.4928], ["O", "18c", 0.1002, 0.4328, 0.2572], ["Br", "3a", 0, 0, 0.2205]], "relaxed_in": "r²SCAN", "starting_structure": "a measured one from the Crystallography Open Database"}, "ground_state": {"method": "r²SCAN", "program": "our DFT code", "energy_above_hull_meV_per_atom": 0, "magnetic_order": "none"}, "notes_on_the_results": {"notes": ["The band edges are HSE06's, by our DFT code, 6.7 eV apart. Aligned by the mean electrostatic potential, HSE06's valence-band top lies 0.49 eV below r²SCAN's, and its conduction-band bottom 0.23 eV above r²SCAN's, whose gap is 5.93 eV with the supercell's settings. Unless it is said below, a deep level stays put while those edges move, so its depth changes by that edge's shift.", "The defect's levels aren't settled, since at a charge of +2 a run didn't finish or didn't settle.", "The study goes on without counting those runs of the defect, so none of the numbers below is settled. As the Fermi level rises through the gap, the defect's charge goes from +2 to +1, then 0, then −1. (+2/+1) lies 0.97 eV above the valence-band top and 5.68 eV below the conduction-band bottom. (+1/0) lies 5.48 eV above the valence-band top and 1.18 eV below the conduction-band bottom. (0/−1) lies 6.33 eV above the valence-band top and 0.33 eV below the conduction-band bottom.", "At a charge of +2, with six unpaired electrons and 96% of the atoms' spin on one Eu, it has 6 O at 2.54 to 2.67 Å, 2 Br at 2.93 Å and 3 B at 3.09 to 3.21 Å, where K had 6 O at 2.79 to 2.85 Å, 3 B at 3.14 to 3.40 Å and 2 Br at 3.32 Å. At a charge of +1, with seven unpaired electrons and 99% of the atoms' spin on one Eu, it has 6 O at 2.64 to 2.72 Å, 2 Br at 3.05 to 3.10 Å and 3 B at 3.11 to 3.29 Å, where K had 6 O at 2.79 to 2.85 Å, 3 B at 3.14 to 3.40 Å and 2 Br at 3.32 Å. At a charge of 0, with eight unpaired electrons and 94% of the atoms' spin on one Eu, it has 6 O at 2.58 to 2.94 Å, 3 B at 2.75 to 3.35 Å and 2 Br at 3.15 to 3.23 Å, where K had 6 O at 2.79 to 2.85 Å, 3 B at 3.14 to 3.40 Å and 2 Br at 3.32 Å. At a charge of −1, with seven unpaired electrons and 99% of the atoms' spin on one Eu, it has 6 O at 2.49 to 3.07 Å, 3 B at 2.54 to 3.41 Å and 2 Br at 3.16 to 3.38 Å, where K had 6 O at 2.79 to 2.85 Å, 3 B at 3.14 to 3.40 Å and 2 Br at 3.32 Å, and lies 0.4 Å off the site.", "Formation energy, not settled: 0.03 eV with the Fermi level in mid-gap (−4.27 eV at the valence-band top and 1.85 eV at the conduction-band bottom), under the conditions of growth that favour the defect most, with chemical potentials, counted from the elements at 0 K, of −2.58 eV for Eu and −1.29 eV for K, in equilibrium with solid KBr from the Materials Project, solid EuB₆ from the Materials Project, solid EuB₄O₇ from the Materials Project and solid Eu₆(BO₃)₄Br from OQMD. Where the energy is below zero, the defect would form until it had moved the Fermi level.", "At a charge of 0 the defect can capture a hole from the valence-band top, which frees 5.48 eV. Its luminescence isn't settled, since its levels aren't, so these numbers are only for information. The atoms then move, by 4.5 amu^½ Å in mass-weighted distance, and give 2.05 eV to phonons, so the emission peaks at 3.43 eV. Of that relaxation, 0.37 eV is the correction for the cell's size, mostly for the ions' polarisation beyond it. The motion and its forces are only those within the cell. By the forces that set off that motion, the phonons' mean energy is 85 meV, and so the Huang–Rhys factor is 24. That makes the band 0.98 eV wide at half its height in the cold, and 1.02 eV at 300 K. The two states' parabolas cross 1.4 eV up, which is the classical barrier to capture without light. Any error in HSE06's gap passes into these energies.", "At a charge of +2 at least one starting structure didn't settle, or rearranged the whole cell, and is left out. Where Eu has a partly filled d or f shell, its levels are less sure, since r²SCAN misplaces such a shell. Spin–orbit coupling is left out, though it is strong in the f shell of Eu."]}, "run_times": {"this_property": ["Our DFT code, r²SCAN single point (20 atoms, 54 k-points): 11 s on 4 vCPUs (AMD EPYC).", "Our DFT code, HSE06 single point (20 atoms, 3×3×3 k-mesh): 18 s on 16 vCPUs (Intel Xeon).", "Our DFT code, r²SCAN single point with band energies (20 atoms, 100 k-points, bands at 4 k-points): 15 s on 4 vCPUs (Intel Xeon).", "Our DFT code, r²SCAN DFPT Γ-point phonons, permittivity and Born charges with their ground state (20 atoms, 54 k-points, further k-points of its own for the field's response): 35 s on 16 vCPUs (AMD EPYC).", "pydefect, finite-size charge corrections, 28 runs: 2 to 3 s each on 4 vCPUs, summing to 60 s.", "Its runs, timed or not, include those on the perfect crystal, and any on an element, but not those behind its hull of competing phases."]}}